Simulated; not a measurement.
{"formula": "PaMo5O16", "space_group": "P2", "property": "relaxed structure and formation energy", "method": {"name": "r²SCAN+U (U = 2.7 eV on Mo)", "program": "dft", "known_error": "On oxides and halides with a U in our tests, it missed measured formation enthalpies by 0.03 eV per atom and volumes by 1% on average."}, "notes": ["A learned potential took the relaxation's first steps, and DFT finished it. No distortion of lower symmetry was looked for, except any that an order of spins or orbitals brings, so the crystal may be unstable against one.", "The values with spin–orbit coupling rest on a further run, with no atom moved and the spins started along c. All the others leave it out. With Pa to Cm we haven't tested the coupling's effect on the formation energy against measurement, and it can differ much between functionals and between programs.", "The hull is built from a list of measured and predicted phases of these elements, in the same method. Most of those were relaxed by a learned potential and then loosely by DFT, which in a few left the potential's cell as it was.", "The energies of the metals with a U, and of O₂, F₂ and Cl₂, each have a shift that is fitted to measured formation enthalpies.", "A label such as Mo1 counts that element's sites, in the structure's order.", "The formation energy is relative to tetragonal Pa, Mo's fitted energy and O₂'s fitted energy.", "Our list of phases has no other structure of this formula, so none was compared.", "Few compounds of Pa have been made, so a missing competing phase is likelier than usual.", "Protactinium has no stable isotope, so this crystal is radioactive.", "Its gap is called direct or indirect in the zone of the magnetic cell, which is twice as large as the crystal's primitive cell and folds its bands.", "The gap in r²SCAN+U may be too narrow, but a U on Mo or W can also open a gap in a crystal that is really a metal.", "r²SCAN+U can choose the wrong magnetic order, or give one to a crystal that really has none.", "A U can give moments to a compound with one d electron that really has none, as it does the metal SrVO₃, and VO₂, whose ions really pair."], "caution": "Some of these results are doubtful; see the notes after them.", "values": {"formation_energy_eV_per_atom": -2.281, "energy_above_hull_meV_per_atom": 0, "band_gap_eV": 1.56, "gap_is_direct": false, "least_direct_gap_eV": 1.59, "density_g_per_cm3": 5.43, "volume_Å3_per_atom": 13.44, "magnetic_order": "antiferromagnetic", "kind_of_order_is_decided_in_this_method": true, "net_moment_μB_per_formula_unit": 0.0, "formation_energy_with_spin_orbit_eV_per_atom": -2.285, "band_gap_with_spin_orbit_eV": 1.52, "dimensions_of_bonding": 3, "is_polar": true, "nearest_neighbours_Å": {"Mo–O": 1.69, "Pa–O": 2.08}, "neighbours": {"Pa": "8 O (2 at 2.08 and 6 at 2.40 to 2.44 Å, the nearest two 180° apart) [PaO₈ hexagonal bipyramid]", "Mo1": "6 O (1 at 1.70, 4 at 1.98 to 2.00 and 1 at 2.46 Å) [MoO₆ octahedron, uneven bonds, angles 75 to 103°]", "Mo2": "6 O (5 at 1.70 to 2.02 and 1 at 2.45 Å) [MoO₆ octahedron, uneven bonds, angles 74 to 103°]", "Mo3": "5 O (1 at 1.69 and 4 at 1.93 to 1.98 Å) [MoO₅ square pyramid; 1 more O at 2.46 Å]", "O1": "2 Pa at 2.08 Å (180° apart)", "O2 and O5": "2 Mo (1 at 1.70 and 1 at 2.45 to 2.46 Å) (177 to 180° apart)", "O3, O7 and O8": "2 Mo at 1.97 to 2.02 Å (132 to 138° apart) and 1 Pa at 2.40 to 2.44 Å", "O4 and O9": "2 Mo at 1.82 to 1.96 Å (154 to 162° apart)", "O6": "1 Mo at 1.69 Å"}, "shortest_distances_of_other_pairs_Å": {"Pa–Mo": 3.62, "Mo–Mo": 3.67}, "lowest_mixture_of_other_formulas": [{"formula": "Mo9O26", "space_group": "P2/c", "share_of_atoms": 0.597, "formation_energy_eV_per_atom": -1.916, "structure_is_from": "the Materials Project"}, {"formula": "PaMoO5", "space_group": "Pcca", "share_of_atoms": 0.318, "formation_energy_eV_per_atom": -2.989, "structure_is_by_analogy": true}, {"formula": "MoO2", "space_group": "P4_2/mnm", "share_of_atoms": 0.085, "formation_energy_eV_per_atom": -2.052, "structure_is_from": "the Materials Project"}], "energy_above_that_mixture_meV_per_atom": -12}, "structure": {"cell": {"a": 7.214, "b": 4.153, "c": 9.869, "beta": 91.21}, "sites": [["Pa", "1a", 0, 0.0008, 0], ["Mo", "1c", 0.5, 0.8903, 0], ["Mo", "2e", 0.2557, 0.8992, 0.3226], ["Mo", "2e", 0.2429, 0.1004, 0.6857], ["O", "1a", 0, 0.5008, 0], ["O", "1c", 0.5, 0.4818, 0], ["O", "2e", -0.0073, -0.0004, 0.7529], ["O", "2e", 0.1903, 0.9915, 0.4954], ["O", "2e", 0.2534, 0.4892, 0.3184], ["O", "2e", 0.241, 0.5078, 0.6824], ["O", "2e", 0.2906, 0.9815, 0.1232], ["O", "2e", 0.2868, 1.0005, 0.8784], ["O", "2e", 0.5019, 0.9875, 0.3474]], "relaxed_in": "r²SCAN+U (U = 2.7 eV on Mo)", "before_relaxation": {"source": "a guess, made by putting other elements into another crystal's structure, and relaxing or resizing it with learned potentials", "space_group": "P2", "cell": {"a": 7.211, "b": 4.15, "c": 9.881, "beta": 90.71}, "sites": [["Pa", "1a", 0, 0, 0], ["Mo", "1c", 0.5, 0.8919, 0], ["Mo", "2e", 0.2493, 0.8974, 0.3183], ["Mo", "2e", 0.2499, 0.0949, 0.6815], ["O", "1a", 0, 0.4995, 0], ["O", "1c", 0.5, 0.4847, 0], ["O", "2e", 0.0005, 0.0004, 0.7508], ["O", "2e", 0.1983, 0.9936, 0.4999], ["O", "2e", 0.2463, 0.4914, 0.3143], ["O", "2e", 0.2476, 0.5035, 0.6835], ["O", "2e", 0.2873, 0.9806, 0.1204], ["O", "2e", 0.2898, 0.996, 0.8777], ["O", "2e", 0.4998, 0.9993, 0.3414]]}}, "notes_on_the_results": {"notes": ["Through its 8 O, Pa shares edges with 6 Mo, and corners with 2 Pa. Through its 6 O, Mo1 shares edges with 2 Pa, and corners with 6 Mo (Mo–O–Mo 132 to 180°). Through its 6 O, Mo2 shares an edge with 1 Pa, and corners with 6 Mo (Mo–O–Mo 132 to 177°). Through its 5 O, Mo3 shares an edge with 1 Pa, and corners with 4 Mo (Mo–O–Mo 138 to 162°).", "The relaxed crystal is itself among the listed phases, one built by analogy with a form of UMo₅O₁₆.", "Occupations of the d shells' natural orbitals, out of 1 for each spin, with U = 2.7 eV on Mo: Mo1, majority 0.96, 0.40, 0.38, 0.36 × 2 and minority 0.37, 0.35, 0.32, 0.31, 0.15; Mo2, majority 0.41, 0.40, 0.39, 0.38, 0.37 and minority 0.42, 0.40, 0.38 × 2, 0.35; Mo3, majority 0.90, 0.40, 0.37 × 2, 0.35 and minority 0.37, 0.34, 0.33, 0.32, 0.20.", "The electrons with a U may settle in several states, and this is the lowest that a search found in this cell."]}, "run_times": {"relaxation_and_ground_state": ["The learned potential PET-MAD, first guess at the structure, which DFT may not use (22 atoms): 12 s on 4 vCPUs (AMD EPYC).", "r²SCAN+U single point, 9 runs (22 atoms): from 49 s (36 k-points, light settings) to 2.8 min (36 k-points, spin-polarised) on 4 vCPUs (Intel Xeon), summing to 14 min.", "r²SCAN+U single point, 20 runs (spin-polarised): from 37 s (44 atoms, 15 k-points, light settings) to 3.8 min (44 atoms, 80 k-points) on 16 vCPUs (Intel Xeon), summing to 23 min.", "r²SCAN+U search for the lowest filling of the orbitals, 2 runs (spin-polarised, light settings): 98 s (22 atoms, 8 k-points) and 2.0 min (44 atoms, 6 k-points) on 4 vCPUs (Intel Xeon).", "r²SCAN+U relaxation, 6 runs: from 98 s (22 atoms, 126 k-points, 3 steps) to 6.0 min (22 atoms, 60 k-points, spin-polarised, 9 steps) on 16 vCPUs (Intel Xeon), summing to 24 min.", "r²SCAN+U single point with band energies, 4 runs (44 atoms, spin-polarised): from 1.7 min (15 k-points, bands at 13 k-points) to 7.1 min (80 k-points, bands at 51 k-points) on 16 vCPUs (Intel Xeon), summing to 17 min.", "r²SCAN+U+SOC single point with band energies (44 atoms, 15 k-points, bands at 13 k-points): 14 min on 16 vCPUs (Intel Xeon).", "Together these used 22 vCPU-hours."]}}